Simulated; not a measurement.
{"formula": "Ba5Si2N6", "space_group": "C2/c", "property": "effective masses", "method": {"name": "r²SCAN without spin–orbit coupling or phonons, as the bare bands' conductivity masses, averaged over each edge's carriers at 300 K", "program": "The DFT code and BoltzTraP2 26.3.1", "known_error": "In our tests against HSE06 with spin–orbit coupling, r²SCAN's mean masses were 8% off for the electrons of 12 semiconductors and 13% off for the holes of nine, which were mostly too light."}, "notes": ["A carrier's mass is the harmonic mean over directions.", "The distance to the next band is the least at one k-point, among the states within 0.1 eV of the edge.", "Coordinates of k are in the reciprocal axes of the conventional cell.", "The remaining notes are on the crystal's structure and ground state.", "The gap in r²SCAN is typically 20 to 30% too narrow, by our tests."], "caution": "The crystal's structure or ground state is in some doubt; see the notes after the results.", "values": {"electron_mass_mₑ": 0.62, "electron_masses_by_direction_mₑ": {"at 10° from [10−1]": 0.54, "along b": 0.65, "at 7° from [101]": 0.7}, "electron_density_of_states_mass_mₑ": 0.59, "effective_density_of_conduction_states_at_300_K_per_cm3": 1.1e+19, "conduction_bottom_at": "Γ", "distance_to_the_next_conduction_band_eV": 0.31, "hole_mass_mₑ": 2.2, "hole_masses_by_direction_mₑ": {"at 21° from a": 1.5, "along b": 2.0, "at 9° from [101]": 5.2}, "hole_density_of_states_mass_mₑ": 3.8, "effective_density_of_valence_states_at_300_K_per_cm3": 1.9e+20, "valence_top_at": "zone-boundary point k = (1, 0, 0)", "distance_to_the_next_valence_band_eV": 0.0}, "structure": {"cell": {"a": 10.442, "b": 6.894, "c": 14.127, "beta": 100.12}, "sites": [["Ba", "4e", 0, 0.1039, 0.25], ["Ba", "8f", 0.057, 0.2348, 0.9929], ["Ba", "8f", 0.1556, 0.4372, 0.7114], ["Si", "8f", 0.226, 0.3561, 0.4268], ["N", "8f", 0.0711, 0.4342, 0.3755], ["N", "8f", 0.1549, 0.0708, 0.6408], ["N", "8f", 0.2244, 0.0926, 0.4475]], "relaxed_in": "r²SCAN", "starting_structure": "a calculated one from the Alexandria database"}, "ground_state": {"method": "r²SCAN", "program": "dft", "energy_above_hull_meV_per_atom": 7, "magnetic_order": "none"}, "notes_on_the_results": {"notes": ["The remaining notes are on the crystal's structure and ground state.", "Another structure of this formula, a measured one (COD 1005021) in space group P2_12_12_1, lies 6 meV per atom below the crystal."]}, "run_times": {"this_property": ["r²SCAN single point with band energies, 6 runs (26 atoms, 24 k-points): from 9 s (bands at 39 k-points) to 32 s (bands at 320 k-points) on 16 vCPUs, summing to 2.4 min.", "BoltzTraP2, band interpolation and Boltzmann transport (26 atoms, 8 bands, 532 irreducible k-points): 18 s on 4 vCPUs (AMD EPYC).", "Together these used 39 vCPU-minutes."]}}